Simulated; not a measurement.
{"formula": "Ba5V5O14", "space_group": "C2", "property": "orbital make-up of the electronic states", "method": {"name": "r²SCAN+U (U = 1 eV on V), with Löwdin's projections of the states", "program": "our DFT code", "known_error": "In our tests on eleven compounds of Cr to Ni, VASP's U, which acts on other orbitals than our DFT code's, gave the d states 1 to 9 points more of the valence edge, in one made the lowest empty state another band's, and moved the d states' centre up by up to 0.4 eV and the anion's p down by up to 0.6 in the five where those were compared, while another choice of orbitals often changes a share by 10 to 60% of itself."}, "notes": ["Our DFT code projects the states on free atoms' orbitals, made orthogonal by Löwdin's method, and our own script averages over energy, so counts and shares are approximate.", "A shell's centre is the mean energy of the middle 80% of its filled states, over all its element's atoms, and its marks are the means around their 10% and 90% points. Its count includes its share of the bonds, so a formally empty shell has one too.", "What a shell has below the lowest energy that is counted, as in the 2s bands of N, O and F, is left out, so its count can be short.", "Energies are from the valence-band top, and states are counted down to −12 eV, or −17 for Ba 5p. A shell may have gaps between its marks, so its centre is a mean and needn't be a level. Weight in a distant band can pull a mark far out, and the centre too.", "The U lowers the filled states of the shell that it acts on and raises the empty ones, so these figures depend on its size.", "The shares of the highest filled and the lowest empty state are means over any states that are degenerate with them. Those within 0.3 eV can differ, since a flatter band nearby can outweigh that state.", "The rest of the states lies in shells that aren't named, such as most elements' outer s, or in no orbital, as between the atoms. Most metals' empty p shells aren't projected on, so their neighbours' counts and shares take in part of that weight.", "The empty d shell of Ba is projected on for the shares, and not for the counts.", "The d shell of Ba is wide enough to take in part of the neighbours' states, so its weight in the filled states can be too high.", "These states are calculated without spin–orbit coupling, which would split Ba 5p.", "The remaining notes are on the crystal's structure and ground state.", "In our tests on oxides, the gap in r²SCAN with a U missed measured ones by 0.5 eV on average, and was about as often too wide as too narrow.", "r²SCAN+U can choose the wrong magnetic order, or give one to a crystal that really has none."], "caution": "The crystal's structure or ground state is in some doubt; see the notes after the results.", "structure": {"cell": {"a": 10.009, "b": 5.782, "c": 12.004, "beta": 90.45}, "sites": [["Ba", "2a", 0, 0, 0], ["Ba", "4c", 0.1674, 0.5317, 0.7672], ["Ba", "4c", 0.1662, 0.5331, 0.4243], ["V", "2b", 0, 0.0288, 0.5], ["V", "4c", -0.0003, 0.0315, 0.7129], ["V", "4c", 0.1671, 0.5338, 0.1298], ["O", "4c", 0.0732, 0.2586, 0.6034], ["O", "4c", 0.0791, 0.8087, 0.599], ["O", "4c", 0.0841, 0.2816, 0.1795], ["O", "4c", 0.0826, 0.7762, 0.1972], ["O", "4c", 0.1514, 0.0359, 0.3942], ["O", "4c", 0.1659, 0.0356, 0.8075], ["O", "4c", 0.1712, 0.6029, 0.9914]], "relaxed_in": "r²SCAN+U (U = 1 eV on V)", "starting_structure": "a calculated one from the Materials Project"}, "values": {"filled_shells": {"Ba 5p": {"electrons_per_atom": 5.9, "centre_eV": -12.86, "lower_mark_eV": -13.2, "upper_mark_eV": -11.7}, "V 3d": {"electrons_per_atom": 3.1, "centre_eV": -3.8, "lower_mark_eV": -6.0, "upper_mark_eV": -0.5}, "O 2p": {"electrons_per_atom": 5.0, "centre_eV": -4.44, "lower_mark_eV": -5.9, "upper_mark_eV": -2.8}}, "shares_within_0.3_eV_of_the_valence_band_top_percent": {"V 3d": 67, "O 2p": 29, "Ba 5d": 2, "the rest": 2}, "shares_within_0.3_eV_of_the_conduction_band_bottom_percent": {"V 3d": 77, "O 2p": 18, "Ba 5d": 3, "the rest": 2}, "shares_of_the_highest_filled_state_percent": {"V 3d": 65, "O 2p": 31, "Ba 5d": 1, "the rest": 2}, "shares_of_the_lowest_empty_state_percent": {"V 3d": 81, "O 2p": 15, "Ba 5d": 3, "the rest": 1}, "other_spins_edge_below_the_valence_band_top_eV": 2.2, "other_spins_edge_above_the_conduction_band_bottom_eV": 0.42, "top_and_bottom_have_opposite_spins": false}, "ground_state": {"method": "r²SCAN+U", "program": "our DFT code", "energy_above_hull_meV_per_atom": 1, "magnetic_order": "ferromagnetic", "kind_of_order_is_decided_in_this_method": false}, "notes_on_the_results": {"notes": ["The highest energy at which Ba 5p holds most of the states is −12.47 eV, and the next band begins 5.80 eV above that.", "The remaining notes are on the crystal's structure and ground state.", "The lowest calculated mixture of competing phases rests on the fitted energy of V, with which that metal's compounds are usually off by 0.1 eV for each of its atoms, and seldom by over 0.3. Alloys and other metal-rich compounds of V are left out in r²SCAN+U, and one of them might lower the mixture.", "The magnetic order is undecided, since the lowest states are too close to rank with confidence.", "The gap depends on the order: in r²SCAN+U and on the same k-points, another state, with opposed spins and no net moment, has a gap that is 0.06 eV wider.", "The electrons with a U may settle in several states, and this is the lowest that a search found in this cell."]}, "run_times": {"this_property": ["Our DFT code, r²SCAN+U single point with density of states, 2 runs (24 atoms, 108 k-points, 605-point k-mesh for the density of states, spin-polarised): 4.7 to 4.8 min each on 16 vCPUs (AMD EPYC).", "Of these, the runs added for the analysis of the shells (methods run: r²SCAN+U) used 76 vCPU-minutes.", "Of these, the runs added for the analysis of the band edges (methods run: r²SCAN+U) used 75 vCPU-minutes.", "A calculation may also rest on runs that weren't added for it."]}}